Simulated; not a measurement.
{"formula": "ScRhIn", "space_group": "Cmcm", "property": "orbital make-up of the electronic states", "method": {"name": "r²SCAN, with Löwdin's projections of the states", "program": "our DFT code", "known_error": "In our tests on 61 crystals, our DFT code and VASP agreed within 0.05 eV on a centre and 1 point on a share nine times in ten, but another choice of orbitals often changes a share by 10 to 60% of itself, and typically moves a centre by 0.1 eV, or by 0.3 for an early metal's d and 0.7 for a metal's p."}, "notes": ["Our DFT code projects the states on free atoms' orbitals, made orthogonal by Löwdin's method, and our own script averages over energy, so counts and shares are approximate.", "A shell's centre is the mean energy of the middle 80% of its filled states, over all its element's atoms, and its marks are the means around their 10% and 90% points. Its count includes its share of the bonds, so a formally empty shell has one too.", "Energies are from the Fermi level, and states are counted down to −12 eV, or −17 for Sc 3d, In 5s and In 5p. A shell may have gaps between its marks, so its centre is a mean and needn't be a level. Weight in a distant band can pull a mark far out, and the centre too.", "Densities of states are of both spins, and are converged to about 5%, except beside narrow peaks and in dips. Those at the Fermi level are averaged over about 0.1 eV, so beside a steep edge they take in its tail.", "The rest of the states lies in shells that aren't named, such as most elements' outer s, or in no orbital, as between the atoms. Most metals' empty p shells aren't projected on, so their neighbours' counts and shares take in part of that weight.", "The d shell of Sc is wide enough to take in part of the neighbours' states, so its weight in the filled states and at the Fermi level can be too high.", "These states are calculated without spin–orbit coupling, which would split In 5p."], "structure": {"cell": {"a": 4.275, "b": 11.977, "c": 4.411}, "sites": [["Sc", "4c", 0, 0.113, 0.25], ["Rh", "4c", 0, 0.7553, 0.25], ["In", "4c", 0, 0.4, 0.25]], "relaxed_in": "r²SCAN", "starting_structure": "a calculated one from the Alexandria database"}, "values": {"filled_shells": {"Sc 3d": {"electrons_per_atom": 1.8, "centre_eV": -2.11, "lower_mark_eV": -5.0, "upper_mark_eV": -0.3}, "Rh 4d": {"electrons_per_atom": 8.4, "centre_eV": -2.59, "lower_mark_eV": -4.0, "upper_mark_eV": -1.4}, "In 5s": {"electrons_per_atom": 1.2, "centre_eV": -6.02, "lower_mark_eV": -7.8, "upper_mark_eV": -1.7}, "In 5p": {"electrons_per_atom": 2.3, "centre_eV": -2.76, "lower_mark_eV": -5.6, "upper_mark_eV": -0.4}}, "states_at_the_fermi_level_per_eV_per_atom": 0.54, "mean_states_per_eV_per_atom_in_ranges_from_the_fermi_level": {"−1.5 to 0 eV": 0.56, "−0.3 to 0 eV": 0.63, "0 to 0.3 eV": 0.48, "0 to 1.5 eV": 0.6}, "shares_at_the_fermi_level_percent": {"Sc 3d": 38, "In 5p": 29, "Rh 4d": 24, "In 5s": 2, "the rest": 7}, "states_at_the_fermi_level_per_eV_per_atom_of_its_element": {"Sc 3d": 0.61, "Rh 4d": 0.39, "In 5s": 0.037, "In 5p": 0.46}}, "ground_state": {"method": "r²SCAN", "program": "our DFT code", "energy_above_hull_meV_per_atom": 73, "magnetic_order": "none"}, "notes_on_the_results": {"notes": ["Within 1.5 eV of the Fermi level the density of states, per eV and atom and averaged over about 0.1 eV, is highest (0.96) at +1.05 eV. Within 1.5 eV of the Fermi level it is lowest (0.30) at +0.55 eV."]}, "run_times": {"this_property": ["Our DFT code, r²SCAN single point with density of states (6 atoms, 648 k-points, 3,840-point k-mesh for the density of states): 28 s on 16 vCPUs (Intel Xeon)."]}}